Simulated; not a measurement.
{"formula": "Fe3(PO4)2(OH)2", "space_group": "P2_1/c", "property": "orbital make-up of the electronic states", "method": {"name": "r²SCAN+U (U = 2.5 eV on Fe), with Löwdin's projections of the states", "program": "our DFT code", "known_error": "In our tests on eleven compounds of Cr to Ni, VASP's U, which acts on other orbitals than our DFT code's, gave the d states 1 to 9 points more of the valence edge, in one made the lowest empty state another band's, and moved the d states' centre up by up to 0.4 eV and the anion's p down by up to 0.6 in the five where those were compared, while another choice of orbitals often changes a share by 10 to 60% of itself."}, "notes": ["Our DFT code projects the states on free atoms' orbitals, made orthogonal by Löwdin's method, and our own script averages over energy, so counts and shares are approximate.", "A shell's centre is the mean energy of the middle 80% of its filled states, over all its element's atoms, and its marks are the means around their 10% and 90% points. Its count includes its share of the bonds, so a formally empty shell has one too.", "What a shell has below the lowest energy that is counted, as in the 2s bands of N, O and F, is left out, so its count can be short.", "Energies are from the valence-band top, and states are counted down to −12 eV. A shell may have gaps between its marks, so its centre is a mean and needn't be a level. Weight in a distant band can pull a mark far out, and the centre too.", "The U lowers the filled states of the shell that it acts on and raises the empty ones, so these figures depend on its size.", "The shares of the highest filled and the lowest empty state are means over any states that are degenerate with them. Those within 0.3 eV can differ, since a flatter band nearby can outweigh that state.", "The rest of the states lies in shells that aren't named, such as most elements' outer s, or in no orbital, as between the atoms. Most metals' empty p shells aren't projected on, so their neighbours' counts and shares take in part of that weight.", "The remaining notes are on the crystal's structure and ground state.", "In our tests on oxides, the gap in r²SCAN with a U missed measured ones by 0.5 eV on average, and was about as often too wide as too narrow.", "r²SCAN+U can choose the wrong magnetic order, or give one to a crystal that really has none."], "caution": "The crystal's structure or ground state is in some doubt; see the notes after the results.", "values": {"filled_shells": {"Fe 3d": {"electrons_per_atom": 5.8, "centre_eV": -5.8, "lower_mark_eV": -8.5, "upper_mark_eV": -1.6}, "H 1s": {"electrons_per_atom": 0.3, "centre_eV": -7.32, "lower_mark_eV": -8.6, "upper_mark_eV": -5.3}, "P 3p": {"electrons_per_atom": 1.0, "centre_eV": -6.54, "lower_mark_eV": -8.5, "upper_mark_eV": -3.7}, "O 2p": {"electrons_per_atom": 5.1, "centre_eV": -4.48, "lower_mark_eV": -8.2, "upper_mark_eV": -2.0}}, "shares_within_0.3_eV_of_the_valence_band_top_percent": {"Fe 3d": 91, "O 2p": 7, "the rest": 2}, "shares_within_0.3_eV_of_the_conduction_band_bottom_percent": {"Fe 3d": 92, "O 2p": 7, "the rest": 1}, "shares_of_the_highest_filled_state_percent": {"Fe 3d": 90, "O 2p": 8, "the rest": 2}, "shares_of_the_lowest_empty_state_percent": {"Fe 3d": 92, "O 2p": 5, "the rest": 1}}, "structure": {"cell": {"a": 7.226, "b": 7.6, "c": 7.52, "beta": 119.88}, "sites": [["Fe", "2a", 0, 0, 0], ["Fe", "4e", 0.2675, 0.2312, 0.4907], ["H", "4e", 0.3943, 0.0633, 0.2966], ["P", "4e", 0.2467, 0.6091, 0.2417], ["O", "4e", 0.0518, 0.7258, 0.1053], ["O", "4e", 0.1804, 0.0185, 0.8606], ["O", "4e", 0.2641, 0.1348, 0.2377], ["O", "4e", 0.3179, 0.5008, 0.1145], ["O", "4e", 0.4301, 0.7264, 0.3885]], "relaxed_in": "r²SCAN+U (U = 2.5 eV on Fe)", "starting_structure": "a measured one from the Crystallography Open Database"}, "ground_state": {"method": "r²SCAN+U", "program": "our DFT code", "energy_above_hull_meV_per_atom": 0, "magnetic_order": "antiferromagnetic"}, "notes_on_the_results": {"notes": ["The remaining notes are on the crystal's structure and ground state.", "The electrons with a U may settle in several states, and this is the lowest that a search found in this cell."]}, "run_times": {"this_property": ["Our DFT code, r²SCAN+U single point with density of states (34 atoms, 4×4×4 k-mesh, 648-point k-mesh for the density of states, spin-polarised): 4.1 min on 16 vCPUs (AMD EPYC)."]}}